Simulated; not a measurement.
{"formula": "C9H15GdO12", "space_group": "Cc", "property": "magnetic ordering temperature, exchange couplings and magnons", "method": {"name": "r²SCAN+rVV10 fit to collinear orders' energies, with a classical Monte Carlo", "program": "The DFT code and UppASD 6.0.2", "known_error": "Our tests had too few crystals with such spins to give its error."}, "notes": ["These values belong to the calculated collinear order, which may well not be the real one, and another order would have others.", "The couplings are from the energies of collinear orders, with the relaxed crystal held. 12 runs were made, in cells of up to 148 atoms. The k-meshes have 8 to 16 points.", "The remaining notes are on the crystal's structure and ground state.", "The gap in r²SCAN+rVV10 is typically 20 to 30% too narrow, by our tests.", "r²SCAN+rVV10 can choose the wrong magnetic order, or give one to a crystal that really has none."], "caution": "The crystal's structure or ground state is in some doubt; see the notes after the results.", "structure": {"cell": {"a": 11.049, "b": 17.7, "c": 7.022, "beta": 117.61}, "sites": [["Gd", "4a", 0.0006, 0.1679, -0.0012], ["H", "4a", 0.03, 0.0618, 0.3619], ["H", "4a", 0.1278, 0.2261, 0.723], ["H", "4a", 0.1552, 0.138, 0.7609], ["H", "4a", 0.1966, 0.1352, 0.47], ["H", "4a", 0.2385, 0.4914, 0.2981], ["H", "4a", 0.2423, 0.2168, 0.4515], ["H", "4a", 0.2824, 0.2481, 0.0891], ["H", "4a", 0.3543, 0.3985, 0.0473], ["H", "4a", 0.3435, 0.2913, 0.7369], ["H", "4a", 0.3795, 0.1103, 0.856], ["H", "4a", 0.3751, 0.4137, 0.7296], ["H", "4a", 0.3865, 0.1315, 0.356], ["H", "4a", 0.4295, 0.2208, 0.1396], ["H", "4a", 0.4355, 0.4695, 0.1838], ["H", "4a", 0.4628, 0.2323, 0.8178], ["C", "4a", 0.0667, 0.4407, 0.5834], ["C", "4a", 0.0699, 0.4227, 0.0885], ["C", "4a", 0.1346, 0.4917, 0.1693], ["C", "4a", 0.1347, 0.3661, 0.6564], ["C", "4a", 0.1471, 0.3504, 0.1778], ["C", "4a", 0.2224, 0.0091, 0.1615], ["C", "4a", 0.3663, 0.0104, 0.3394], ["C", "4a", 0.4325, 0.0577, 0.9208], ["C", "4a", 0.4361, 0.0781, 0.4219], ["O", "4a", 0.0647, 0.3071, 0.5792], ["O", "4a", 0.1003, 0.2911, 0.0678], ["O", "4a", 0.1528, 0.1853, 0.8306], ["O", "4a", 0.1638, 0.0706, 0.0864], ["O", "4a", 0.1673, 0.0551, 0.5944], ["O", "4a", 0.1696, 0.1802, 0.3795], ["O", "4a", 0.2548, 0.3532, 0.354], ["O", "4a", 0.2605, 0.364, 0.7905], ["O", "4a", 0.3786, 0.253, 0.19], ["O", "4a", 0.3968, 0.2587, 0.6889], ["O", "4a", 0.4211, 0.4153, 0.1903], ["O", "4a", 0.4543, 0.4306, 0.7126]], "relaxed_in": "r²SCAN+rVV10", "starting_structure": "a measured one from the Crystallography Open Database"}, "values": {"curie_temperature_K": null}, "ground_state": {"method": "r²SCAN+rVV10", "program": "dft", "energy_above_hull_meV_per_atom": 69, "magnetic_order": "ferromagnetic", "kind_of_order_is_decided_in_this_method": false}, "notes_on_the_results": {"notes": ["They are fitted to E = −Σ J e·e over pairs of unit vectors, so a positive J favours parallel spins. There are 4 couplings, out to 8.3 Å, which take in those of longer bonds. The fit misses the energies by 0.00 meV per spin, where those energies span 0.01 meV per spin. The spins are Gd 7.0 μB, by the orders' net moments.", "No coupling reaches 0.01 meV, so its spins are as good as free, and there are no values.", "The remaining notes are on the crystal's structure and ground state.", "The magnetic order is undecided, since the lowest states are too close to rank with confidence."]}, "run_times": {"this_property": ["r²SCAN+rVV10 single point, 12 runs (spin-polarised): from 20 s (74 atoms, 16 k-points) to 43 s (148 atoms, 8 k-points) on 16 vCPUs (AMD EPYC), summing to 6.9 min."]}}